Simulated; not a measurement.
{"formula": "Co2Ni2Ga", "space_group": "R-3m", "property": "optical response and colour of a metal", "method": {"name": "r²SCAN", "program": "dft", "known_error": "In our tests on 21 metals, its reflectance near 633 nm missed the measured one by 4 percentage points in the median, but by 19 to 28 in copper, TiN and AuAl₂, and in an earlier test by 38 in VN."}, "notes": ["The spectrum is that of independent particles, without local fields or spin–orbit coupling. The free electrons' damping isn't calculated, but taken as 0.1 eV. The transitions between bands are smeared by 0.1 eV, and their lifetimes, which would smooth peaks and dips, are left out.", "A reflectance is a flat surface's at normal incidence, and the colour is that of its mirror reflection in daylight. They and ε are means over polarisations. The film is free-standing and has that mean ε, and the sunlight is AM1.5G. The sphere is far smaller than the wavelength, and a value for a range is a mean over photon energy.", "These are the figures of the magnetic order that is given, and can change much with that order. The plasma energy and colour can be far off if the moments are false.", "The lowest plasmon is taken as the first energy at which ε₁ rises through zero with an ε₂ under 2, or under 5 if that zero is sharp. The strongest peak of energy loss can lie far higher. Over 8 eV ε₁ often grazes zero, so the plasmon can be many eV wide, and another zero could have counted. Its energy hasn't been tested against measurement.", "The remaining notes are on the crystal's structure and ground state.", "r²SCAN puts the magnetic metals Cr, Fe and Co too low in energy beside many of their compounds, so one that has been made can seem unstable, most of all where that element is among its competing phases.", "r²SCAN can give a metal moments that are too large, or that the real one lacks, and can choose the wrong order."], "caution": "The crystal's structure or ground state is in some doubt; see the notes after the results.", "structure": {"cell": {"a": 3.978, "c": 12.423}, "sites": [["Co", "6c", 0, 0, 0.1962], ["Ni", "6c", 0, 0, 0.3997], ["Ga", "3a", 0, 0, 0]], "relaxed_in": "r²SCAN", "starting_structure": "a calculated one from the Alexandria database"}, "values": {"unscreened_plasma_energy_of_free_electrons_eV": 3.51, "least_unscreened_plasma_energy_over_polarisations_eV": 3.45, "polarisation_of_plasmon_and_onset": "none, as they are those of the mean ε", "lowest_plasmon_eV": 15.53, "interband_onset_eV": null, "reflectance_percent": {"450 nm": 54, "550 nm": 57, "633 nm": 62, "650 nm": 63}, "permittivity_at_633_nm": {"ε1": -7.8, "ε2": 20}, "interband_ε2": {"0.5 eV": 61, "0.75 eV": 58, "1 eV": 55, "1.25 eV": 46, "1.5 eV": 31, "2 eV": 19, "3 eV": 12, "5 eV": 7.1}, "plasmonic_quality_−ε1/ε2_at_633_nm": 0.39, "colour_CIELAB": {"L*": 81, "a*": 2, "b*": 3, "C*": 4}, "sunlight_absorbed_by_an_opaque_piece_percent": 37, "daylight_through_a_10_nm_film_percent": 24, "width_of_hyperbolic_range_eV": 0.0, "absorption_of_a_small_sphere_in_water_um2_per_um3": {"400 to 700 nm": 17, "700 to 1350 nm": 3.8}, "mean_interband_ε2_from_800_to_2500_nm": 51}, "ground_state": {"method": "r²SCAN", "program": "dft", "energy_above_hull_meV_per_atom": 94, "magnetic_order": "antiferromagnetic"}, "notes_on_the_results": {"notes": ["The free electrons' plasma energy is 3.51 eV (3.5 across c and 3.4 along c). The mean ε₁ first rises through zero at 0.52 eV, but with an ε₂ of 71 that is too damped to count as a plasmon. The lowest zero that is sharp, or has little loss, is the plasmon at 15.53 eV.", "Up to 8 eV, the mean ε₂ of the transitions between bands has a local peak of 8.0 at 5.8 eV. It is already over 1 at 0.3 eV, the lowest energy that is looked at, so no onset is given. A clear window, in which it stays under 1 just above the plasmon, is looked for only where the plasmon lies under 5 eV.", "At 633 nm, depending on the polarisation, it reflects 64% across c and 58% along c, a contrast of 6 points.", "Between 0.5 and 5 eV, a small sphere of it in water absorbs with its most prominent peak at 4.33 eV, where its cross-section for each volume is 59 μm² per μm³ and ε is −0.90 + 6.0i for the polarisation that absorbs most. The sphere's plasmon needs ε₁ near −3.5 and a small ε₂.", "From 0.60 eV to 1.20 eV, ε₁ is negative for one polarisation and positive for another, and that is the widest of several such stretches. But to count as hyperbolic it has to be larger in size than ε₂ in both, and no such range is 0.05 eV wide. Within that stretch it comes nearest at 0.80 eV, where ε is 16 + 54i across c and −15 + 69i along c.", "The remaining notes are on the crystal's structure and ground state.", "The crystal's relaxation moved far from the starting structure.", "The crystal's relaxation began in space group C2/m with 5 atoms in the primitive cell, and ended within 0.03 Å of the higher symmetry of space group R-3m."]}, "run_times": {"this_property": ["r²SCAN single point with independent-particle optics (10 atoms, 768 k-points, 384-point k-mesh for the optics, 163 bands, k·p interpolation between the k-points, spin-polarised): 2.4 min on 16 vCPUs (AMD EPYC)."]}}